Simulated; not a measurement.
{"formula": "IrPdIn2", "space_group": "Fm-3m", "property": "Bader charges", "method": {"name": "r²SCAN, with Bader's analysis of the density", "program": "our DFT code", "known_error": "In our tests on over 100 crystals, our DFT code's and VASP's mean charges of an element differed by 0.01 e in the median, and by about 0.3 e at most, in perchlorates, where our DFT code's match a calculation with all the electrons."}, "notes": ["A Bader charge is not an oxidation state: in a salt it's usually smaller, and in an alloy it also counts how the atoms share the space.", "Our own script averages the atoms' charges, and gives any maximum of the density on a bond between two like atoms of a non-metal or metalloid to those atoms.", "Electrons between the atoms, as in an electride, count as an atom's unless the density has a maximum there.", "The values leave out spin–orbit coupling."], "structure": {"cell": {"a": 6.496}, "sites": [["Ir", "4a", 0, 0, 0], ["Pd", "4b", 0.5, 0.5, 0.5], ["In", "8c", 0.25, 0.25, 0.25]], "relaxed_in": "r²SCAN", "starting_structure": "a calculated one from the Alexandria database"}, "values": {"mean_charges_e": {"Ir": -1.13, "Pd": -0.45, "In": 0.79}, "mean_basin_volumes_Å3": {"Ir": 21.4, "Pd": 17.3, "In": 14.9}}, "ground_state": {"method": "r²SCAN", "program": "our DFT code", "energy_above_hull_meV_per_atom": 59, "magnetic_order": "none"}, "run_times": {"this_property": ["Our DFT code, r²SCAN single point with Bader charges (4 atoms, 15×15×15 k-mesh): 17 s on 4 vCPUs (Intel Xeon)."]}}